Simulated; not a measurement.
{"formula": "Na2BaSi2O6", "space_group": "P2_1", "property": "quasiparticle band gap", "method": {"name": "G₀W₀ from r²SCAN, without phonons or spin–orbit coupling, but for the values that name the coupling", "program": "dft", "known_error": "In our tests on 11 crystals to which it gave over 7 eV, G₀W₀ from r²SCAN missed the measured band gap by 0.45 eV on average and by up to 0.9, and was too wide in all five oxides and too narrow in three of four fluorides."}, "notes": ["For the gap with spin–orbit coupling, each band edge is moved as the coupling moves it in r²SCAN.", "Excitons absorb light below this gap: by some tens of meV in a covalent semiconductor, by up to several tenths of an eV in an oxide, and by 1 to 4 eV where molecular ions or separate groups, such as NO₂⁻ or VO₄³⁻, hold them.", "The DFT code gives the quasiparticle levels, and our own scripts extrapolate them in plane waves and k-points and interpolate them onto a denser mesh of k-points.", "Coordinates of k are in the reciprocal axes of the conventional cell."], "caution": "Some of these results are doubtful; see the notes after them.", "structure": {"cell": {"a": 5.708, "b": 4.77, "c": 11.366, "beta": 91.47}, "sites": [["Na", "2a", 0.1818, -0.0022, 0.4851], ["Na", "2a", 0.3006, 0.5, 0.3211], ["Ba", "2a", 0.2518, 1.0121, 0.0971], ["Si", "2a", 0.2206, 0.9488, 0.8042], ["Si", "2a", 0.3218, 0.4567, 0.652], ["O", "2a", 0.0128, 0.5282, 0.1276], ["O", "2a", 0.1739, 0.6247, 0.7549], ["O", "2a", 0.2248, 0.5182, 0.5214], ["O", "2a", 0.2532, 0.1224, 0.679], ["O", "2a", 0.4024, 0.002, 0.3221], ["O", "2a", 0.4572, 0.9756, 0.8826]], "relaxed_in": "r²SCAN", "starting_structure": "a measured one from the Crystallography Open Database"}, "values": {"band_gap_eV": 7.5, "gap_type": "direct, or nearly so", "valence_top_at": "Γ", "conduction_bottom_at": "Γ", "least_direct_gap_eV": 7.5, "numerical_error_eV": 0.1, "quasiparticle_weight_at_valence_top": 0.8, "quasiparticle_weight_at_conduction_bottom": 0.87, "gap_between_the_same_states_in_r²SCAN_eV": 5.03, "gap_between_the_same_states_with_bare_exchange_eV": 14.2, "band_gap_with_spin_orbit_eV": 7.5, "least_direct_gap_with_spin_orbit_eV": 7.5}, "ground_state": {"method": "r²SCAN", "program": "dft", "energy_above_hull_meV_per_atom": 8, "band_gap_eV": 5.03, "magnetic_order": "none"}, "notes_on_the_results": {"notes": ["Those differ slightly, which adds to the error of any difference between the runs, and can by itself fail a check.", "Other k-points, in another valley or along a flat band, lie so near an edge in energy that whether the gap is direct is too close to tell. Taken at face value, the valence band is 0.04 eV lower at the zone-boundary point k = (0, 0, 0.5) than at Γ.", "On 18 k-points, with the screening and the empty bands cut off at 100 eV, G₀W₀'s gap is an unconverged 6.86 eV. Extrapolating the mesh, from 8 and 18 points, changes that by −0.01 eV. Extrapolating the basis, by runs with harder PAW files and cutoffs of up to 260 eV on a coarser mesh, and by a remainder that is fitted to higher cutoffs in small cells, changes it by +0.65 eV. The numerical error is about ±0.10 eV, mostly from the basis.", "Leaving out phonons usually makes so wide a gap wider than the real one, but G₀W₀ itself can fall short here, and the two errors then partly cancel: against measured gaps with the phonons' narrowing removed, G₀W₀ from r²SCAN was 0.3 eV too narrow in MgO and 0.9 in LiF.", "Spin–orbit coupling changes r²SCAN's gap by under 0.02 eV."]}, "run_times": {"this_property": ["G₀W₀@r²SCAN quasiparticle energies with their ground state, 2 runs (22 atoms, 774 bands, 100 eV screening cutoff): 35 s (4 k-points) and 56 s (8 k-points) on 4 vCPUs (AMD EPYC).", "G₀W₀@r²SCAN quasiparticle energies with their ground state (22 atoms, 18 k-points, 774 bands, 100 eV screening cutoff): 43 s on 16 vCPUs (Intel Xeon).", "G₀W₀@r²SCAN quasiparticle energies with their ground state, 2 runs (22 atoms, 4 k-points): 2.4 min (828 bands, 105 eV screening cutoff) and 5.6 min (1,561 bands, 165 eV screening cutoff) on 16 vCPUs.", "G₀W₀@r²SCAN quasiparticle energies with their ground state (22 atoms, 4 k-points, 3,017 bands, 260 eV screening cutoff): 16 min on 60 vCPUs (AMD EPYC).", "r²SCAN single point with band energies (22 atoms, 32 k-points, bands at 8 k-points): 12 s on 4 vCPUs (Intel Xeon 6975P-C).", "r²SCAN+SOC single point with band energies (22 atoms, 32 k-points, with a search for the band edges over many further k-points): 19 s on 16 vCPUs (AMD EPYC).", "Together these used 19 vCPU-hours."]}}